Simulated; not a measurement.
{"formula": "Ag2HgGeS4", "space_group": "I-42m", "property": "point defect", "of": {"defect": "Cr on Ge's site"}, "method": {"name": "r²SCAN supercell at one k-point, searched from several starting structures in PBEsol, corrected for its size, and set against HSE06's band edges", "program": "VASP 6.6.1, with our DFT code for the band edges and the permittivity, and pydefect 0.10.1 for the correction", "known_error": "Twenty-nine levels of Ti to Cu, nearly all in tetrahedral semiconductors, were 0.2 eV from measured ones on average, but both in gaps of over 3.5 eV were 0.8 too high; formation energies were 0.5 eV off for Schottky and Frenkel pairs, nearly all in halides, and a like calculation of neutral oxygen vacancies was 0.8 eV off."}, "notes": ["Charges from +2 to −4 were calculated, in a supercell of 48 atoms whose images lie 10.6 Å apart. There, at one mean-value k-point, away from Γ, VASP relaxed 37 defect structures with PBEsol, and then, with r²SCAN, the best at each charge that the defect held. A relaxation stops, often at its first step in the second functional, once it is predicted to gain under 4 meV more in the first or 8 meV in the second, and that gain is counted. One that runs out of steps may have up to 50 meV left. The size correction (after Kumagai and Oba) uses a static permittivity of 10.2 to 15.4 by axis, from our DFT code's perturbation theory with r²SCAN. That functional gives this crystal a direct gap of only 0.55 eV, so the permittivity is a rough one, from a coarse k-mesh that avoids the points of high symmetry.", "Where Cr has a partly filled d or f shell, its levels are less sure, since r²SCAN misplaces such a shell.", "The remaining notes are on the crystal's structure and ground state.", "r²SCAN puts Cu's and Ag's filled d levels too high, so such a compound's gap is typically 0.6 to 1.1 eV too narrow, and can close."], "caution": "Some of these results are doubtful; see the notes after them.", "structure": {"cell": {"a": 5.627, "c": 11.701}, "sites": [["Ag", "4d", 0, 0.5, 0.25], ["Hg", "2a", 0, 0, 0], ["Ge", "2b", 0, 0, 0.5], ["S", "8i", 0.2232, 0.2232, 0.3837]], "relaxed_in": "r²SCAN", "starting_structure": "a calculated one from the Alexandria database"}, "values": {"host_band_gap_eV": 1.23, "stable_charges": [1, 0], "transition_levels": [{"charges": "+1/0", "above_valence_band_eV": 0.41, "below_conduction_band_eV": 0.82}], "formation_energy_with_fermi_level_at_valence_band_top_eV": {"+2": 0.73, "+1": 0.68, "0": 1.08, "-1": 2.38, "-2": 4.42}, "formation_energy_with_fermi_level_in_mid_gap_eV": 1.08, "growth_for_these_energies": {"favours_the_defect": "most", "chemical_potentials_from_elements_at_0_K_eV": {"Cr": -2.75, "Ge": -1.33}, "in_equilibrium_with": ["elemental S", "solid HgS from the Materials Project", "solid Ag₄HgGe₂S₇ from the Materials Project", "solid Ag₈GeS₆ from the Materials Project", "solid HgCr₂S₄ from the Materials Project"]}, "unpaired_electrons": {"+1": 1, "0": 2}, "capture_of_a_carrier": {"charge_before": 1, "captures": "electron", "zero_phonon_line_eV": 0.82, "relaxation_energy_eV": 0.19, "mean_phonon_energy_meV": 37, "huang_rhys_factor": 5.1, "classical_barrier_to_nonradiative_capture_eV": 0.53, "emission_peak_if_radiative_eV": 0.63, "emission_width_at_300_K_eV": 0.25}}, "ground_state": {"method": "r²SCAN", "program": "our DFT code", "energy_above_hull_meV_per_atom": 11, "magnetic_order": "none"}, "notes_on_the_results": {"notes": ["Aligned by the mean electrostatic potential, HSE06's valence-band top lies 0.46 eV below r²SCAN's, and its conduction-band bottom 0.23 eV above r²SCAN's, whose gap is 0.54 eV with the supercell's settings. These values leave out spin–orbit coupling, which narrows the ground state's gap by 0.03 eV. Unless it is said below, a deep level stays put while those edges move, so its depth changes by that edge's shift.", "No negative state was found to be stable in the gap (though the crossing (0/−1) lies only 0.07 eV inside the conduction band).", "At a charge of +1, with one unpaired electron and 69% of the atoms' spin on one Cr, it has 4 S at 2.17 Å, where Ge had 4 S at 2.24 Å. At a charge of 0, with two unpaired electrons and 86% of the atoms' spin on one Cr, it has 4 S at 2.21 Å, where Ge had 4 S at 2.24 Å.", "These energies put the crystal 2 meV per atom above its competing phases of other formulas, which is within the functional's error, so it is taken as level with them, which narrows the chemical potentials' range or fixes them.", "At a charge of +1 the defect can capture an electron from the conduction-band bottom, which frees 0.82 eV. The atoms then move, by 2.8 amu^½ Å in mass-weighted distance, and give 0.19 eV to phonons, so the emission peaks at 0.63 eV. Of that relaxation, 0.10 eV is the correction for the cell's size, mostly for the ions' polarisation beyond it. The motion and its forces are only those within the cell. By the forces that set off that motion, the phonons' mean energy is 37 meV, and so the Huang–Rhys factor is 5.1. That makes the band 0.19 eV wide at half its height in the cold, and 0.25 eV at 300 K. The two states' parabolas cross 0.53 eV up, which is the classical barrier to capture without light. Any error in HSE06's gap passes into these energies. Stiff modes rule the phonons' mean energy, so the Huang–Rhys factor is a lower bound. This isn't the light of a transition within Cr's own d or f shells, which wasn't calculated. In our tests in GaN, this method's emission peaks were 0.15 to 0.9 eV too low.", "With the Fermi level at the valence-band top, the formation energy is 6.88 eV at a charge of −3 and 10.25 eV at −4. By these runs those charges are never stable, and in a larger cell the defect may not keep them.", "At a charge of +2, where it isn't stable, the last carriers may be the band's own, which only so small a cell holds near the defect. The level (+1/0) lies inside r²SCAN's own valence band, and would leave the gap if it moved with that edge to HSE06's. Only the nearest neighbours are listed, so longer bonds may be left out.", "The remaining notes are on the crystal's structure and ground state.", "The crystal lies 11 meV per atom above another structure of this formula, one from the Materials Project in space group Pc."]}, "run_times": {"this_property": ["Our DFT code, HSE06 single point with band energies (8 atoms, 75 k-points, bands at 3 k-points): 53 s on 16 vCPUs (AMD EPYC).", "Our DFT code, r²SCAN single point with band energies (8 atoms, 5×5×5 k-mesh, bands at 4 k-points): 11 s on 4 vCPUs (AMD EPYC).", "Our DFT code, r²SCAN DFPT permittivity and Born charges with their ground state (8 atoms, 75 k-points): 4.5 min on 4 vCPUs (AMD EPYC).", "Our DFT code, r²SCAN DFPT Γ-point phonons with their ground state (8 atoms, 75 k-points): 8.2 min on 16 vCPUs (AMD EPYC).", "pydefect, finite-size charge corrections, 40 runs: 2 to 3 s each on 4 vCPUs, summing to 96 s.", "Its runs, timed or not, include those on the perfect crystal, and any on an element, but not those behind its hull of competing phases."]}}